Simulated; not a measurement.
{"formula": "Ra4Mn3CmO12", "space_group": "R-3m", "property": "magnetic ground state among collinear orders", "method": {"name": "r²SCAN+U (U = 1.7 eV on Mn)", "program": "dft", "known_error": "On oxides and halides with a U in our tests, it told rightly whether a magnet has a net moment or is an antiferromagnet in 158 of 184, missed measured ordered moments by 0.3 μB on average, and gave an order to 10 of 11 that really have none."}, "notes": ["The moments are spins alone, and a site's is that within a sphere whose radius is about 0.4 of its atom's shortest bond.", "A label such as Mn1 counts that element's sites, in the structure's order.", "The values with spin–orbit coupling rest on a further run, with no atom moved and the spins started along c. All the others leave it out.", "The polarisation is averaged over about 0.1 eV.", "Nearly all the compounds of Cm and Ra from which the hull is built are copies of like elements' compounds, so a missing competing phase is likelier than usual."], "caution": "Some of these results are doubtful; see the notes after them.", "structure": {"cell": {"a": 5.932, "c": 28.723}, "sites": [["Ra", "6c", 0, 0, 0.2164], ["Ra", "6c", 0, 0, 0.3693], ["Mn", "3a", 0, 0, 0], ["Mn", "6c", 0, 0, 0.088], ["Cm", "3b", 0, 0, 0.5], ["O", "18h", 0.1425, 0.8575, 0.9576], ["O", "18h", 0.1561, 0.8439, 0.1224]], "relaxed_in": "r²SCAN+U (U = 1.7 eV on Mn)", "starting_structure": "a guess, made by putting other elements into another crystal's structure, with its cell estimated from like compounds, by learned potentials and a fit to DFT's volumes"}, "values": {"magnetic_order": "ferrimagnetic", "kind_of_order_is_decided_in_this_method": true, "net_moment_μB_per_formula_unit": 9.0, "magnetisation_T": 0.36, "site_moments_μB": {"Mn1": -2.56, "Mn2": 2.63, "Cm": 5.72, "O1": -0.04, "O2": -0.04}, "spin_polarisation_at_fermi_level_percent": 100, "whole_band_gap_of_the_insulating_spin_eV": 3.1, "with_spin_orbit": {"sizes_of_spin_moments_μB": {"Mn": 2.61, "Cm": 5.45}, "net_spin_moment_μB_per_formula_unit": 8.81}, "without_it_on_the_same_k_points": {"sizes_of_spin_moments_μB": {"Mn": 2.61, "Cm": 5.72}, "net_spin_moment_μB_per_formula_unit": 9.0}, "list_of_orders": [{"order": "the ground state's order (spins opposed in all of the Mn1–Mn2 pairs at 2.55 Å and none of the Cm–Mn2 pairs at 4.10 Å)", "energy_meV_per_magnetic_atom": -10.1}, {"order": "parallel spins", "energy_meV_per_magnetic_atom": 0}, {"order": "spins opposed in all of the Mn1–Mn2 pairs at 2.55 Å and 1/3 of the Cm–Mn2 pairs at 4.10 Å", "energy_meV_per_magnetic_atom": 0.6}, {"order": "spins opposed in all of the Mn1–Mn2 pairs at 2.55 Å and all of the Cm–Mn2 pairs at 4.10 Å", "energy_meV_per_magnetic_atom": 24}, {"order": "Cm opposed to Mn (spins opposed in none of the Mn1–Mn2 pairs at 2.55 Å and all of the Cm–Mn2 pairs at 4.10 Å)", "energy_meV_per_magnetic_atom": 41}]}, "ground_state": {"method": "r²SCAN+U", "program": "dft", "energy_above_hull_meV_per_atom": 7}, "notes_on_the_results": {"notes": ["By their coarse meshes of k-points, the list's energies can be several meV off.", "Spins are opposed in all of the Mn1–Mn2 pairs at 2.53 Å. The pairs that O bridges at over 140° are Cm–O–Mn at 4.10 Å (177°), all parallel.", "This is the lowest state found from 17 collinear starts. The list's distances and energies, per Mn or Cm atom, are from rougher runs with fewer k-points, on the structure relaxed from parallel spins. With the two compared states relaxed and with the full k-points, this state lies 12.0 meV per Mn or Cm atom below parallel spins. The list leaves out further states, from +10.9 up.", "The electrons with a U may settle in several states, and this is the lowest that a search found in this cell.", "It is a half-metal, with its gap in the minority spin.", "The crystal comes out as a metal with its U, which suits insulators: a U favours moments, and an order of charges or orbitals that would open a gap can be missed."]}}